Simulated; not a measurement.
{"material": "amorphous SiO₂/largely crystalline HfO₂ with an oxide layer of 75% B and 25% In", "family": "dipole layers between amorphous silica and largely crystalline hafnia", "design": {"dopant": "B", "codopant": "In", "share": 25}, "added_cations_1e14_per_cm2": {"B": 5.44, "In": 1.81}, "method": "Learned potentials made this structure. NEP89 quenched the two films, and PET-MAD relaxed them, and then, with every mass set to 25 u, melted the middle of the stack at 5000 K, held it at 3200 K for 4.5 ps, cooled it to 1400 K in 9 ps and then to 100 K, and relaxed it. r²SCAN at 500 eV (PAW, Γ point, dipole correction) then relaxed it for up to 12 steps, towards 0.12 eV/Å. Atoms tagged 0 stayed where the potentials put them, and those tagged 2 moved as one body. The undoped stacks' and crystalline oxides' values were calculated beforehand in the DFT code, with the same PAW files. A threshold shift is the vacuum step of a blank, which is the same stack with a layer of HfO₂, less this stack's.", "check_against_measurements": "This method missed its check: for six elements, differences between mean shifts were 0.32 V off, where 0.25 was allowed and predicting no change gives 0.44. That supports a large change's direction, and not its size. The other quantities are unchecked. No measured shift was compared for B. No measured shift was compared for In.", "limits": "There is no silicon channel, gate metal or fixed charge, and the layer was put at the interface by hand. The potentials have no explicit long-range electrostatics. PET-MAD's energies favour large dipoles more than r²SCAN's do, so it probably exaggerates differences between layers. The slab's free faces can set its gap. The melt's height is fixed by an assumed volume for each oxide, which the added thickness mostly repeats.", "note": "This is one small glass. Its step scatters from glass to glass by 0.6 to 1.2 V, depending on the layer, so only the mean of many is a prediction. A state's shares are as the DFT code divides it among the atoms, and another division would give other shares.", "zero_of_the_shifts": "The blank only adds HfO₂ to HfO₂, which should shift nothing, yet its vacuum step lies 0.26 ± 0.05 V from that of the stack with no layer, for an unknown cause. So the zero of these shifts is unsure by about that much, and those from the blank were mostly more negative than the measured ones. This layer's mean shift is negative from the blank and positive from the stack with no layer, so the calculation doesn't show which way it moves a threshold.", "threshold_shift_of_all_cells_V": {"mean": -0.153, "standard_error": 0.076, "cells": 126, "mean_from_the_stack_with_no_layer": 0.111}, "r2SCAN": {"vacuum_step_hafnia_less_silica_eV": -1.644, "slab_gap_eV": 3.977, "highest_filled_state_shares": {"O": 0.95, "Si": 0.03, "Hf": 0.01, "B": 0.0, "In": 0.01}, "lowest_empty_state_shares": {"O": 0.51, "Si": 0.02, "Hf": 0.15, "B": 0.02, "In": 0.3}, "threshold_shift_V": -0.211, "largest_force_left_eV_per_angstrom": 0.113, "dopants": {"B": {"effective_coordination_number": 2.97, "oxygen_bond_angstrom": 1.37, "share_of_its_oxygens_on_Si": 0.12, "share_of_its_oxygens_on_Hf": 0.82}, "In": {"effective_coordination_number": 3.97, "oxygen_bond_angstrom": 2.084, "share_of_its_oxygens_on_Si": 0.25, "share_of_its_oxygens_on_Hf": 0.75}}, "Si_O_Si_bridges": 44, "oxygens_on_one_Si": 8, "O_O_bonds": 0}, "structure_from_the_learned_potentials": {"cell_angstrom": [10.5, 10.5, 29.0], "elements": "O O O O O O O O O O Si O O Si O Si O Si Si Si O O Si O Si Si O O O O O O O O O Si Si Si Si O O O O Si Si Si Si O O O O O O Si O Si Si Si O Si Si O O O Si O O O O O O O Hf O O Hf O O O Hf Hf O Hf O Hf Hf Hf Hf O Hf O O Hf O O O Hf Hf Hf O O O O O O O O O O O O Hf Hf O Hf Hf O O O Hf O O Hf O O O O O Hf O O O O O O Hf O O Hf O O O O Hf B O O In O B O B B In O O O O O B O B O O", "tags": "00000010100110011001011100111000000101111111001101010010101110101011111111121122221111221121212211222221111222121122121111112121212212212211222211111111111111111111", "positions_angstrom": [[5.554, 1.892, 6.371], [6.562, 4.452, 5.863], [10.26, 9.547, 7.808], [0.335, 1.472, 8.927], [4.855, 10.169, 7.735], [3.696, 0.195, 5.395], [8.939, 5.155, 12.066], [0.95, 10.071, 5.481], [2.816, 7.862, 13.43], [6.982, 8.707, 7.836], [5.445, 3.518, 6.665], [7.608, 7.331, 12.7], [4.444, 0.791, 11.68], [2.313, 3.588, 6.299], [0.058, 5.784, 8.074], [4.325, 6.386, 9.627], [0.664, 3.79, 13.102], [0.138, 5.9, 6.459], [1.889, 1.726, 8.531], [6.236, 7.859, 13.388], [4.656, 7.613, 8.64], [2.997, 5.611, 8.958], [0.117, 3.143, 14.487], [7.829, 3.954, 10.08], [2.177, 0.62, 5.855], [10.296, 10.442, 9.137], [6.982, 3.49, 12.693], [5.105, 6.676, 13.316], [9.077, 2.377, 11.604], [8.821, 9.131, 5.778], [3.919, 3.954, 6.207], [5.776, 3.847, 8.255], [0.394, 7.495, 6.109], [2.238, 0.575, 7.463], [6.264, 9.827, 5.595], [5.71, 10.316, 11.502], [7.304, 8.705, 6.223], [2.98, 1.39, 11.337], [1.362, 5.62, 9.286], [10.326, 7.596, 12.234], [8.873, 0.287, 9.879], [5.761, 5.626, 9.891], [3.862, 7.033, 11.041], [1.832, 4.155, 12.023], [7.601, 5.665, 6.305], [6.919, 4.729, 9.059], [8.633, 0.799, 11.426], [5.647, 9.154, 12.619], [7.612, 5.646, 7.927], [2.734, 5.358, 12.648], [9.173, 5.46, 5.858], [9.334, 10.413, 12.56], [2.057, 3.175, 7.846], [10.387, 9.056, 6.266], [0.413, 9.401, 10.238], [5.102, 0.3, 6.251], [8.865, 6.765, 11.917], [5.566, 8.991, 8.601], [1.177, 4.534, 10.53], [3.624, 6.715, 12.605], [8.197, 3.74, 11.656], [7.103, 7.134, 5.768], [5.771, 9.556, 10.08], [1.957, 2.213, 5.432], [10.492, 7.894, 10.587], [1.336, 4.87, 5.949], [1.775, 0.479, 11.777], [8.988, 7.257, 10.33], [2.844, 2.902, 11.93], [1.193, 7.066, 9.965], [2.931, 1.587, 9.721], [7.027, 0.73, 11.68], [6.859, 3.924, 19.242], [3.239, 1.854, 18.884], [8.162, 7.586, 19.949], [1.361, 7.283, 22.073], [8.27, 10.097, 19.734], [8.531, 5.112, 19.439], [8.361, 5.918, 23.549], [10.111, 4.618, 23.178], [4.863, 2.034, 22.076], [4.863, 5.915, 23.545], [10.138, 4.011, 19.737], [8.445, 2.515, 19.921], [8.076, 1.062, 18.272], [7.078, 2.791, 14.534], [6.609, 9.867, 23.175], [6.614, 4.622, 23.176], [1.293, 5.124, 19.351], [6.545, 8.963, 19.46], [6.61, 8.394, 21.783], [4.239, 9.463, 16.247], [1.36, 2.032, 22.077], [7.003, 2.687, 17.786], [1.36, 8.723, 23.598], [8.359, 0.665, 23.552], [3.248, 10.367, 17.819], [6.321, 9.899, 16.075], [10.109, 9.869, 23.176], [3.112, 3.144, 21.792], [10.111, 3.144, 21.79], [8.358, 8.724, 23.595], [4.864, 3.474, 23.602], [6.216, 0.092, 18.142], [3.264, 6.821, 18.802], [1.285, 2.487, 19.939], [1.718, 0.134, 19.377], [4.858, 0.665, 23.548], [10.111, 8.394, 21.786], [3.111, 8.395, 21.786], [4.83, 5.907, 16.339], [8.36, 7.282, 22.071], [3.075, 4.001, 19.215], [9.04, 2.796, 14.572], [4.86, 7.283, 22.071], [3.112, 4.618, 23.178], [1.058, 7.931, 19.923], [1.362, 5.914, 23.546], [5.274, 7.262, 19.958], [8.368, 6.77, 18.175], [2.557, 6.605, 16.287], [7.002, 8.171, 17.683], [10.294, 9.582, 19.695], [0.382, 4.255, 15.653], [8.362, 3.475, 23.602], [8.246, 0.051, 16.436], [10.108, 5.866, 21.59], [6.204, 1.084, 15.017], [8.361, 2.032, 22.078], [6.416, 4.347, 15.531], [1.36, 3.472, 23.605], [3.104, 0.616, 21.591], [6.585, 8.336, 14.881], [3.111, 5.867, 21.592], [10.107, 0.616, 21.593], [1.32, 7.003, 18.182], [4.861, 8.723, 23.599], [6.608, 0.617, 21.592], [2.624, 8.522, 15.289], [4.288, 9.054, 19.032], [1.358, 0.664, 23.55], [6.613, 5.866, 21.588], [6.614, 3.145, 21.789], [3.11, 9.87, 23.176], [6.0, 5.19, 16.489], [10.123, 3.502, 17.793], [9.919, 8.227, 18.014], [0.714, 9.91, 13.08], [0.906, 1.719, 14.707], [3.526, 5.672, 16.652], [4.94, 3.933, 19.756], [10.386, 4.49, 16.895], [1.984, 1.001, 15.223], [10.142, 9.738, 16.479], [0.545, 8.82, 14.923], [1.87, 8.943, 17.293], [2.426, 10.458, 14.454], [6.776, 5.395, 17.648], [3.177, 4.528, 17.349], [2.037, 1.447, 19.416], [2.4, 1.144, 16.492], [4.188, 7.679, 19.239], [10.072, 0.461, 18.188], [10.173, 5.836, 17.289]]}, "structure_after_r2SCAN": {"cell_angstrom": [10.5, 10.5, 29.0], "elements": "O O O O O O O O O O Si O O Si O Si O Si Si Si O O Si O Si Si O O O O O O O O O Si Si Si Si O O O O Si Si Si Si O O O O O O Si O Si Si Si O Si Si O O O Si O O O O O O O Hf O O Hf O O O Hf Hf O Hf O Hf Hf Hf Hf O Hf O O Hf O O O Hf Hf Hf O O O O O O O O O O O O Hf Hf O Hf Hf O O O Hf O O Hf O O O O O Hf O O O O O O Hf O O Hf O O O O Hf B O O In O B O B B In O O O O O B O B O O", "tags": "00000010100110011001011100111000000101111111001101010010101110101011111111121122221111221121212211222221111222121122121111112121212212212211222211111111111111111111", "positions_angstrom": [[5.554, 1.892, 6.371], [6.562, 4.452, 5.863], [10.26, 9.547, 7.808], [0.335, 1.472, 8.927], [4.855, 10.169, 7.735], [3.696, 0.195, 5.395], [8.976, 5.19, 12.027], [0.95, 10.071, 5.481], [2.815, 8.074, 13.252], [6.982, 8.707, 7.836], [5.445, 3.518, 6.665], [7.575, 7.348, 12.584], [4.41, 0.817, 11.663], [2.313, 3.588, 6.299], [0.058, 5.784, 8.074], [4.337, 6.378, 9.604], [0.734, 3.807, 13.034], [0.138, 5.9, 6.459], [1.889, 1.726, 8.531], [6.275, 7.957, 13.343], [4.656, 7.613, 8.64], [3.011, 5.616, 8.925], [0.167, 3.321, 14.46], [7.827, 3.96, 10.082], [2.177, 0.62, 5.855], [10.296, 10.442, 9.137], [7.028, 3.566, 12.717], [5.076, 6.836, 13.334], [9.096, 2.404, 11.59], [8.821, 9.131, 5.778], [3.919, 3.954, 6.207], [5.776, 3.847, 8.255], [0.394, 7.495, 6.109], [2.238, 0.575, 7.463], [6.264, 9.827, 5.595], [5.702, 10.386, 11.46], [7.304, 8.705, 6.223], [3.004, 1.518, 11.303], [1.38, 5.648, 9.252], [10.327, 7.601, 12.186], [8.873, 0.29, 9.864], [5.768, 5.624, 9.891], [3.881, 7.047, 11.002], [1.898, 4.253, 11.994], [7.601, 5.665, 6.305], [6.919, 4.729, 9.059], [8.615, 0.842, 11.396], [5.672, 9.267, 12.621], [7.612, 5.646, 7.927], [2.73, 5.48, 12.673], [9.173, 5.46, 5.858], [9.298, 10.439, 12.533], [2.057, 3.175, 7.846], [10.387, 9.056, 6.266], [0.433, 9.428, 10.268], [5.102, 0.3, 6.251], [8.867, 6.79, 11.85], [5.566, 8.991, 8.601], [1.204, 4.606, 10.523], [3.622, 6.834, 12.567], [8.224, 3.768, 11.65], [7.103, 7.134, 5.768], [5.76, 9.558, 10.079], [1.957, 2.213, 5.432], [10.511, 7.895, 10.545], [1.336, 4.87, 5.949], [1.704, 0.74, 11.744], [9.01, 7.278, 10.262], [2.966, 3.048, 11.864], [1.225, 7.116, 9.899], [2.967, 1.632, 9.689], [7.004, 0.82, 11.583], [7.048, 4.298, 18.888], [3.394, 2.254, 18.693], [8.332, 8.034, 19.741], [1.513, 7.762, 21.853], [8.45, 10.549, 19.516], [8.66, 5.537, 19.228], [8.513, 6.396, 23.329], [10.264, 5.097, 22.958], [5.016, 2.512, 21.856], [5.016, 6.393, 23.325], [10.284, 4.459, 19.532], [8.559, 2.944, 19.668], [8.266, 1.45, 17.99], [7.119, 3.062, 14.613], [6.762, 10.345, 22.955], [6.766, 5.1, 22.956], [1.464, 5.544, 19.164], [6.71, 9.433, 19.282], [6.762, 8.873, 21.563], [4.397, 9.729, 16.086], [1.512, 2.511, 21.857], [7.259, 3.095, 17.376], [1.512, 9.202, 23.378], [8.511, 1.144, 23.332], [3.406, 10.773, 17.572], [6.48, 10.112, 15.912], [10.261, 10.347, 22.956], [3.264, 3.622, 21.571], [10.264, 3.623, 21.57], [8.51, 9.202, 23.375], [5.017, 3.953, 23.382], [6.409, 0.515, 17.926], [3.39, 7.414, 18.572], [1.437, 2.902, 19.728], [1.867, 0.543, 19.17], [5.01, 1.143, 23.328], [10.264, 8.872, 21.566], [3.263, 8.874, 21.566], [4.937, 6.393, 16.231], [8.513, 7.761, 21.85], [3.246, 4.359, 19.079], [9.088, 3.035, 14.599], [5.012, 7.761, 21.851], [3.264, 5.097, 22.958], [1.199, 8.368, 19.722], [1.514, 6.392, 23.326], [5.407, 7.738, 19.754], [8.52, 7.203, 17.975], [2.638, 6.96, 16.152], [7.142, 8.59, 17.512], [10.45, 10.012, 19.464], [0.487, 4.563, 15.477], [8.514, 3.954, 23.382], [8.404, 0.35, 16.211], [10.261, 6.344, 21.37], [6.255, 1.328, 14.939], [8.514, 2.51, 21.857], [6.386, 4.747, 15.344], [1.513, 3.95, 23.385], [3.256, 1.095, 21.371], [6.739, 8.461, 14.8], [3.263, 6.346, 21.371], [10.259, 1.094, 21.372], [1.453, 7.412, 17.991], [5.013, 9.201, 23.379], [6.76, 1.095, 21.371], [2.776, 8.826, 15.097], [4.49, 9.594, 18.89], [1.51, 1.142, 23.33], [6.765, 6.345, 21.368], [6.766, 3.624, 21.568], [3.262, 10.348, 22.956], [6.085, 5.635, 16.291], [10.254, 3.877, 17.628], [10.087, 8.622, 17.797], [0.728, 9.966, 12.899], [0.885, 1.877, 14.822], [3.652, 6.086, 16.533], [5.148, 4.252, 19.504], [10.511, 4.852, 16.712], [2.14, 1.304, 15.086], [10.328, 10.135, 16.215], [0.668, 8.995, 14.768], [1.986, 9.417, 17.042], [2.489, 10.727, 14.326], [6.941, 5.816, 17.401], [3.357, 4.941, 17.242], [2.188, 1.85, 19.213], [2.804, 1.626, 16.214], [4.336, 8.214, 19.047], [10.252, 0.861, 17.928], [10.315, 6.199, 17.097]]}, "run_times": ["melt and quench of 2 cells with the learned potential PET-MAD, 64 runs (164 atoms): 2,029 to 5,369 s each on 4 vCPUs (AMD EPYC, Intel Xeon).", "r²SCAN relaxation, 127 runs (164 atoms): 110 to 740 s each on 16 vCPUs (AMD EPYC, Intel Xeon).", "HSE06 single point, 4 runs (164 atoms): 589 to 679 s each on 16 vCPUs (AMD EPYC)."]}